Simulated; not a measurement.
{"formula": "In0.25Ga0.75Se", "space_group": "P6_3/mmc", "property": "random alloy", "of": {"alloy": "In1-xGaxSe", "x": 0.75}, "method": {"name": "r²SCAN+rVV10 on a special quasirandom cell of 96 atoms, at 0 K and without the entropy of mixing; the gap is HSE06's without spin–orbit coupling, self-consistent on one k-point, plus what a dense mesh adds in the end members, and with degenerate band edges averaged", "program": "The DFT code, and icet 4.0 for the arrangement", "known_error": "In our tests on 150 semiconductors to which it gave 1 to 4 eV, HSE06 missed the measured gap by 0.3 eV on average, and was up to about 1 eV too narrow in ionic ones; in 15 alloys, mostly of tetrahedral semiconductors, its bowing was 0.2 eV off on average."}, "notes": ["The gap with spin–orbit coupling is HSE06's, less the 0.02 eV that the coupling takes from the end members' gaps in r²SCAN+rVV10, in proportion.", "The distances are means over each shared site's 4 nearest atoms.", "The formation energy is relative to α-Ga, fcc In and trigonal Se.", "Our list of phases has no other structure of this formula, so none was compared."], "values": {"band_gap_eV": 1.66, "band_gap_with_spin_orbit_eV": 1.64, "gap_type": "direct", "valence_top_at": "Γ", "conduction_bottom_at": "Γ", "gaps_to_the_conduction_edge_at_other_points_eV": {"M": 1.81}, "bowing_at_this_x_eV": 0.3, "end_members_gaps_in_this_structure_eV": {"InSe": 1.2, "GaSe": 1.88}, "mixing_energy_meV_per_atom": 10.9, "interaction_parameter_eV_per_shared_site": 0.117, "formation_energy_eV_per_atom": -0.66, "density_g_per_cm3": 5.14, "volume_Å3_per_atom": 25.82, "volume_above_vegards_law_percent": 0.2, "mean_nearest_neighbour_distances_Å": {"In–In": 2.73, "In–Ga": 2.6, "In–Se": 2.63, "Ga–Ga": 2.45, "Ga–Se": 2.46}}, "structure": {"cell": {"a": 3.817, "c": 16.371}, "sites": [[{"In": 0.25, "Ga": 0.75}, "4f", "1/3", "2/3", 0.173], ["Se", "4f", "1/3", "2/3", 0.6005]], "relaxed_in": "r²SCAN+rVV10", "starting_structure": "one between the relaxed InSe and GaSe, both begun in the structure of InSe, which is a calculated one from the Materials Project"}, "ground_state": {"method": "r²SCAN+rVV10", "program": "dft", "energy_above_hull_meV_per_atom": 11}, "notes_on_the_results": {"notes": ["The structure is the supercell's average, in InSe's symmetry, and the atoms lie up to 0.20 Å from its sites. A learned potential took the relaxation's first steps, and DFT finished it."]}, "run_times": {"this_property": ["r²SCAN+rVV10 single point, 5 runs (8 atoms): from 8 s (72 k-points, spin-polarised) to 13 s (96 k-points) on 4 vCPUs, summing to 48 s.", "r²SCAN+rVV10 relaxation, 5 runs (8 atoms): from 10 s (72 k-points, 3 steps) to 24 s (243 k-points, 4 steps) on 4 vCPUs, summing to 79 s.", "r²SCAN+rVV10 relaxation, 2 runs: 9 s (8 atoms, 300 k-points, 5 steps) and 3.9 min (96 atoms, 2×2×2 k-mesh, 6 steps) on 16 vCPUs (AMD EPYC).", "r²SCAN+rVV10 single point with band energies, 6 runs (8 atoms): from 5 s (12 k-points, bands at 3 k-points) to 11 s (72 k-points, bands at 56 k-points) on 4 vCPUs, summing to 46 s.", "r²SCAN+rVV10 single point with band energies (96 atoms, 1 k-point, bands at 3 k-points): 43 s on 16 vCPUs (AMD EPYC).", "The learned potential PET-MAD, first guess at the structure, which DFT may not use (8 atoms): 13 s on 4 vCPUs (AMD EPYC).", "The learned potential PET-MAD, relaxations of the shaken end members, with the choice of their supercell (96 atoms): 41 s on 4 vCPUs (AMD EPYC).", "HSE06 single point with band energies, 4 runs (8 atoms, bands at 3 k-points): from 17 s (98 k-points) to 26 s (12 k-points) on 16 vCPUs (AMD EPYC), summing to 82 s.", "icet and the learned potential PET-MAD, search for a special quasirandom structure, and its relaxation to start DFT from (96 atoms): 44 s on 4 vCPUs (AMD EPYC).", "r²SCAN+rVV10+SOC single point with band energies, 2 runs (8 atoms, 12 k-points, bands at 3 k-points): 12 to 14 s each on 4 vCPUs (AMD EPYC).", "HSE06 single point with unfolded bands (96 atoms, 1 k-point, bands at 2 k-points): 38 min on 32 vCPUs (AMD EPYC).", "Together these used 22 vCPU-hours.", "Its runs, timed or not, include those on its pure end members."]}}